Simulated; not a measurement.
{"material": "amorphous Ta₀.₇Zr₀.₃O₂.₃₅ on Si", "family": "amorphous insulators on silicon, germanium and other cubic channels", "design": {"channel": "Si", "host": "Ta", "guest": "Zr", "share": 0.3, "nitrogen": 0}, "what": "one periodic stack of amorphous Ta₀.₇Zr₀.₃O₂.₃₅ and Si(001), with two interfaces", "formula": "Ta24Zr10O96Si88", "method": "A stack is periodic, with two abrupt interfaces on Si(001), and has no native oxide, interlayer, hydrogen or fixed charge. The insulator has just enough extra anions to take the electrons of the faces' cut bonds. The insulator was melted and quenched between the faces by the learned potential PET-MAD, with every mass set to 25 u, under restraints that keep the channel whole, its back bonds free of anions, the anions apart and the film unpolarised. Then r²SCAN relaxed it for up to about eight steps at one k-point, with the channel's inner planes held, and lined up the two sides by the potentials at their atoms. The insulator's edges are medians over 6 cells of the glass alone, which PET-MAD quenched and r²SCAN relaxed. They are from PBE0 with 1/ε∞ of exact exchange, in one snapshot of PET-MAD's zero-point and 300 K vibrations. The channel's edges are HSE06's at r²SCAN's lattice, with the valence edge raised as spin–orbit coupling raises r²SCAN's. The code is our DFT code, but for the channel's lattice and spin–orbit shift and the glass's ε∞, which are VASP's.", "check_against_measurements": {"summary": "This method failed its check, against internal photoemission from one group on 12 channels and photoemission from seven groups on silicon. Between channels, a change in the insulator's conduction edge over the channel's valence edge was 0.68 eV off (root mean square), where 0.5 was allowed and predicting no change gives 0.70. A change of insulator was 0.69 eV off for electrons, against 0.64, and 0.87 for holes, against 0.92. Without silica, both were about twice as far off as predicting no change. Against internal photoemission, the conduction edges of insulators other than silica lay 0.5 eV too low on silicon, on average, and 0.5 eV too high on germanium. Barriers for holes were 0.7 eV too high on average, and Al₂O₃'s and HfO₂'s on silicon 0.9 to 2.3 eV too high. Nine of the alloy channels weren't compared, SiGe among them. The channel's gap, which the barrier for electrons subtracts, is unchecked, as are the density, the permittivity and the bonds.", "properties": {}}, "caveats": ["The potential feels no long-range field, and it sets where the ions near the interface end up, and so the interface's dipole. Melting eight pairs again in r²SCAN moved their mean barriers by up to 0.7 eV, and the standard errors leave that out.", "A stack has a gap if r²SCAN gives it over 0.3 eV at its one k-point. The others are averaged in, and the mean is unsound if they are the majority.", "By our own rule, a cell is partly crystallised if its cations' strongest Bragg peak is over half a perfect crystal's. Glassy ones have 0.15 to 0.4 of it, and some lie between.", "The hybrid's gaps of these glasses can miss those of real films by about 2 eV either way. Silica's is 9.9 eV against a measured 8.9 (Afanas'ev and Stesmans, 2000)."], "against_photoemission": "This very pair wasn't compared. In the check's Ta₂O₅ on Si, the barrier for holes is 0.53 eV above one group's measured value. This design may miss by another amount.", "this_stack": {"electron_barrier_ev": 0.332, "hole_barrier_ev": 4.093, "r2scan_gap_at_one_k_point_ev": 0.538}, "mean_of_all_stacks": {"electron_barrier_ev": 0.615, "hole_barrier_ev": 3.812, "percent_with_a_gap": 100.0}, "partly_crystallised": false, "strongest_bragg_peak_of_the_cations": 0.302, "mean_atom_of_the_channel_faces": {"bonds_to_insulator_anions": 2.062, "bonds_to_insulator_cations": 0.0, "bonds_along_the_face": 0.0, "share_with_under_four_bonds": 0.0}, "largest_force_left_ev_angstrom": 0.101, "quench_ps": 13.8, "structure_from_learned_potential": {"lattice_angstrom": [[10.88, 0.0, 0.0], [0.0, 10.88, 0.0], [0.0, 0.0, 31.928]], "sites_fractional": [["Si", 0.044, 0.0102, 0.4385], ["Si", 0.2186, 0.2422, 0.4228], ["Si", 0.9753, 0.4764, 0.4289], ["Si", 0.2588, 0.7069, 0.4256], ["Si", 0.479, 0.0068, 0.4301], ["Si", 0.782, 0.2576, 0.4231], ["Si", 0.5323, 0.5306, 0.4269], ["Si", 0.7192, 0.7564, 0.4275], ["Si", 0.1127, 0.3799, 0.3806], ["Si", 0.372, 0.1368, 0.3845], ["Si", 0.1312, 0.866, 0.3878], ["Si", 0.3899, 0.6157, 0.3787], ["Si", 0.6296, 0.3729, 0.3869], ["Si", 0.8894, 0.113, 0.3819], ["Si", 0.6053, 0.8811, 0.3826], ["Si", 0.8732, 0.6371, 0.3899], ["Si", 0.9968, 0.2473, 0.3388], ["Si", 0.2513, 0.9983, 0.3431], ["Si", 0.0005, 0.7511, 0.3433], ["Si", 0.2494, 0.4977, 0.3402], ["Si", 0.5015, 0.2557, 0.342], ["Si", 0.7473, 0.0005, 0.3419], ["Si", 0.4999, 0.7515, 0.338], ["Si", 0.7529, 0.5041, 0.3438], ["Si", 0.125, 0.125, 0.2982], ["Si", 0.375, 0.375, 0.2982], ["Si", 0.125, 0.625, 0.2982], ["Si", 0.375, 0.875, 0.2982], ["Si", 0.625, 0.125, 0.2982], ["Si", 0.875, 0.375, 0.2982], ["Si", 0.625, 0.625, 0.2982], ["Si", 0.875, 0.875, 0.2982], ["Si", 0.0, 0.0, 0.2556], ["Si", 0.25, 0.25, 0.2556], ["Si", 0.0, 0.5, 0.2556], ["Si", 0.25, 0.75, 0.2556], ["Si", 0.5, 0.0, 0.2556], ["Si", 0.75, 0.25, 0.2556], ["Si", 0.5, 0.5, 0.2556], ["Si", 0.75, 0.75, 0.2556], ["Si", 0.125, 0.375, 0.213], ["Si", 0.375, 0.125, 0.213], ["Si", 0.125, 0.875, 0.213], ["Si", 0.375, 0.625, 0.213], ["Si", 0.625, 0.375, 0.213], ["Si", 0.875, 0.125, 0.213], ["Si", 0.625, 0.875, 0.213], ["Si", 0.875, 0.625, 0.213], ["Si", 0.0, 0.25, 0.1704], ["Si", 0.25, 0.0, 0.1704], ["Si", 0.0, 0.75, 0.1704], ["Si", 0.25, 0.5, 0.1704], ["Si", 0.5, 0.25, 0.1704], ["Si", 0.75, 0.0, 0.1704], ["Si", 0.5, 0.75, 0.1704], ["Si", 0.75, 0.5, 0.1704], ["Si", 0.125, 0.125, 0.1278], ["Si", 0.375, 0.375, 0.1278], ["Si", 0.125, 0.625, 0.1278], ["Si", 0.375, 0.875, 0.1278], ["Si", 0.625, 0.125, 0.1278], ["Si", 0.875, 0.375, 0.1278], ["Si", 0.625, 0.625, 0.1278], ["Si", 0.875, 0.875, 0.1278], ["Si", 0.0077, 0.997, 0.0865], ["Si", 0.2466, 0.2511, 0.0808], ["Si", 0.9954, 0.4959, 0.085], ["Si", 0.2505, 0.7494, 0.0876], ["Si", 0.5037, 0.0045, 0.0838], ["Si", 0.7483, 0.2501, 0.082], ["Si", 0.4974, 0.4942, 0.0841], ["Si", 0.747, 0.7543, 0.0877], ["Si", 0.1077, 0.3733, 0.0374], ["Si", 0.3794, 0.123, 0.0382], ["Si", 0.1405, 0.8795, 0.044], ["Si", 0.3597, 0.6165, 0.0448], ["Si", 0.6184, 0.3757, 0.0368], ["Si", 0.8782, 0.1098, 0.0443], ["Si", 0.6373, 0.8808, 0.0423], ["Si", 0.8613, 0.6231, 0.0465], ["Si", 0.9896, 0.2228, 0.9966], ["Si", 0.3027, 0.9554, 0.9971], ["Si", 0.0007, 0.7491, 0.0129], ["Si", 0.1953, 0.5414, 0.9994], ["Si", 0.5068, 0.2364, 0.9912], ["Si", 0.8073, 0.9545, 0.9974], ["Si", 0.4969, 0.7477, 0.0124], ["Si", 0.7004, 0.552, 0.0006], ["O", 0.9235, 0.0228, 0.6364], ["O", 0.5968, 0.1338, 0.97], ["Ta", 0.8409, 0.3964, 0.9278], ["O", 0.9395, 0.457, 0.6865], ["Ta", 0.0087, 0.7658, 0.5676], ["Ta", 0.6237, 0.605, 0.8308], ["O", 0.5037, 0.2211, 0.7599], ["O", 0.7968, 0.0116, 0.9503], ["O", 0.7468, 0.9558, 0.7746], ["O", 0.7429, 0.825, 0.6043], ["Ta", 0.7169, 0.6416, 0.5879], ["Zr", 0.9667, 0.2657, 0.6845], ["O", 0.4607, 0.0178, 0.6122], ["Ta", 0.8677, 0.2677, 0.826], ["O", 0.0046, 0.1698, 0.819], ["O", 0.4087, 0.5637, 0.7009], ["Ta", 0.8532, 0.8317, 0.7426], ["O", 0.9235, 0.4188, 0.7972], ["O", 0.7563, 0.5248, 0.9535], ["Ta", 0.6396, 0.1024, 0.7667], ["O", 0.38, 0.9687, 0.773], ["O", 0.8629, 0.3795, 0.4326], ["Zr", 0.4414, 0.6492, 0.513], ["O", 0.9556, 0.2275, 0.7445], ["O", 0.4394, 0.308, 0.9518], ["O", 0.8167, 0.8891, 0.8544], ["O", 0.3121, 0.2447, 0.6125], ["O", 0.1237, 0.9273, 0.4736], ["O", 0.8325, 0.6171, 0.6429], ["Ta", 0.2661, 0.8978, 0.5031], ["Ta", 0.355, 0.8946, 0.723], ["O", 0.2172, 0.1543, 0.7742], ["O", 0.6256, 0.0481, 0.7092], ["O", 0.1607, 0.593, 0.6926], ["O", 0.7428, 0.0344, 0.5415], ["O", 0.2721, 0.9965, 0.9501], ["O", 0.0752, 0.541, 0.6133], ["O", 0.6634, 0.2997, 0.9163], ["Ta", 0.4141, 0.6477, 0.6469], ["O", 0.5871, 0.736, 0.8684], ["O", 0.9658, 0.7643, 0.698], ["O", 0.9481, 0.9788, 0.7258], ["Ta", 0.2459, 0.5885, 0.7446], ["O", 0.3472, 0.7256, 0.7561], ["Ta", 0.1684, 0.433, 0.9018], ["O", 0.347, 0.5187, 0.6172], ["O", 0.0568, 0.9481, 0.7985], ["O", 0.2727, 0.0617, 0.8597], ["O", 0.0761, 0.1443, 0.9663], ["O", 0.7471, 0.8467, 0.4676], ["O", 0.255, 0.0128, 0.5478], ["O", 0.4037, 0.8445, 0.9886], ["O", 0.7258, 0.7421, 0.7185], ["O", 0.37, 0.9811, 0.4649], ["O", 0.1924, 0.8785, 0.7114], ["O", 0.104, 0.6025, 0.7774], ["Zr", 0.1623, 0.0832, 0.9121], ["Ta", 0.2511, 0.179, 0.6621], ["O", 0.8508, 0.3903, 0.8695], ["O", 0.6834, 0.0818, 0.624], ["O", 0.7041, 0.4723, 0.5998], ["Zr", 0.748, 0.4481, 0.6608], ["O", 0.0907, 0.4938, 0.8536], ["Ta", 0.7542, 0.0237, 0.4835], ["O", 0.0462, 0.7773, 0.6258], ["O", 0.5411, 0.2696, 0.6708], ["O", 0.4745, 0.7933, 0.694], ["O", 0.9209, 0.0165, 0.4681], ["O", 0.0024, 0.45, 0.9316], ["Ta", 0.3278, 0.9305, 0.595], ["O", 0.1976, 0.5858, 0.4474], ["O", 0.106, 0.1152, 0.6966], ["Zr", 0.565, 0.6648, 0.7357], ["O", 0.9157, 0.7454, 0.7867], ["O", 0.5915, 0.0384, 0.4613], ["O", 0.4628, 0.2377, 0.8553], ["O", 0.0252, 0.4723, 0.4781], ["Ta", 0.9833, 0.8721, 0.8461], ["O", 0.0417, 0.96, 0.891], ["Zr", 0.6418, 0.8892, 0.8399], ["O", 0.2622, 0.3269, 0.4634], ["O", 0.7569, 0.1956, 0.4689], ["O", 0.6026, 0.7546, 0.7911], ["O", 0.382, 0.0514, 0.6873], ["O", 0.8022, 0.2742, 0.6625], ["O", 0.2361, 0.4971, 0.9534], ["O", 0.5812, 0.4826, 0.8702], ["O", 0.4609, 0.5101, 0.471], ["Ta", 0.4874, 0.3551, 0.8948], ["O", 0.6239, 0.6456, 0.4427], ["O", 0.1481, 0.7703, 0.5355], ["O", 0.8735, 0.6596, 0.5573], ["O", 0.1101, 0.2954, 0.644], ["O", 0.0186, 0.7107, 0.8583], ["O", 0.792, 0.5982, 0.8303], ["Zr", 0.2065, 0.4036, 0.6], ["O", 0.3382, 0.4413, 0.884], ["Ta", 0.6959, 0.1161, 0.9181], ["Zr", 0.3641, 0.1197, 0.8137], ["O", 0.6268, 0.4862, 0.7058], ["O", 0.573, 0.6573, 0.6294], ["O", 0.3179, 0.78, 0.6273], ["O", 0.9444, 0.9178, 0.5604], ["O", 0.1514, 0.3724, 0.5427], ["O", 0.7431, 0.2263, 0.7863], ["O", 0.9069, 0.8432, 0.9878], ["O", 0.5541, 0.0429, 0.8132], ["O", 0.2985, 0.5536, 0.5313], ["Ta", 0.9742, 0.5749, 0.8174], ["O", 0.5516, 0.5268, 0.7809], ["O", 0.3384, 0.7531, 0.4688], ["O", 0.5912, 0.6506, 0.9882], ["O", 0.6031, 0.6508, 0.544], ["O", 0.0945, 0.652, 0.9892], ["O", 0.1572, 0.2672, 0.8975], ["Ta", 0.0047, 0.6106, 0.6615], ["O", 0.2023, 0.0017, 0.6317], ["O", 0.3183, 0.4445, 0.7622], ["O", 0.6014, 0.0033, 0.8907], ["O", 0.8684, 0.2698, 0.9672], ["O", 0.3879, 0.8199, 0.5464], ["O", 0.8018, 0.159, 0.8701], ["Ta", 0.0599, 0.0981, 0.7647], ["Zr", 0.0507, 0.929, 0.6713], ["Ta", 0.1949, 0.4602, 0.4929], ["O", 0.3157, 0.295, 0.6978], ["Ta", 0.801, 0.9802, 0.5964], ["O", 0.1216, 0.1398, 0.4402], ["Zr", 0.4652, 0.3766, 0.7261], ["Ta", 0.5488, 0.1056, 0.66]]}, "structure_after_r2scan": {"lattice_angstrom": [[10.88, 0.0, 0.0], [0.0, 10.88, 0.0], [0.0, 0.0, 31.928]], "sites_fractional": [["Si", 0.0372, 0.0085, 0.4346], ["Si", 0.2148, 0.2392, 0.4224], ["Si", 0.9662, 0.4745, 0.4256], ["Si", 0.2616, 0.7048, 0.4273], ["Si", 0.4772, 0.0039, 0.4295], ["Si", 0.7791, 0.253, 0.4194], ["Si", 0.5332, 0.5307, 0.4279], ["Si", 0.7204, 0.7544, 0.4257], ["Si", 0.1122, 0.3794, 0.3805], ["Si", 0.3731, 0.1385, 0.385], ["Si", 0.1326, 0.8616, 0.3893], ["Si", 0.3911, 0.6154, 0.3798], ["Si", 0.626, 0.3714, 0.3869], ["Si", 0.8931, 0.1095, 0.381], ["Si", 0.6043, 0.8802, 0.3823], ["Si", 0.8722, 0.6378, 0.388], ["Si", 0.9969, 0.2472, 0.3381], ["Si", 0.2513, 0.997, 0.3438], ["Si", 0.0025, 0.7508, 0.3427], ["Si", 0.2496, 0.4981, 0.3404], ["Si", 0.5006, 0.2552, 0.3413], ["Si", 0.7471, 0.0002, 0.3414], ["Si", 0.4992, 0.7504, 0.3379], ["Si", 0.7505, 0.503, 0.3433], ["Si", 0.125, 0.125, 0.2982], ["Si", 0.375, 0.375, 0.2982], ["Si", 0.125, 0.625, 0.2982], ["Si", 0.375, 0.875, 0.2982], ["Si", 0.625, 0.125, 0.2982], ["Si", 0.875, 0.375, 0.2982], ["Si", 0.625, 0.625, 0.2982], ["Si", 0.875, 0.875, 0.2982], ["Si", 0.0, 0.0, 0.2556], ["Si", 0.25, 0.25, 0.2556], ["Si", 0.0, 0.5, 0.2556], ["Si", 0.25, 0.75, 0.2556], ["Si", 0.5, 0.0, 0.2556], ["Si", 0.75, 0.25, 0.2556], ["Si", 0.5, 0.5, 0.2556], ["Si", 0.75, 0.75, 0.2556], ["Si", 0.125, 0.375, 0.213], ["Si", 0.375, 0.125, 0.213], ["Si", 0.125, 0.875, 0.213], ["Si", 0.375, 0.625, 0.213], ["Si", 0.625, 0.375, 0.213], ["Si", 0.875, 0.125, 0.213], ["Si", 0.625, 0.875, 0.213], ["Si", 0.875, 0.625, 0.213], ["Si", 0.0, 0.25, 0.1704], ["Si", 0.25, 0.0, 0.1704], ["Si", 0.0, 0.75, 0.1704], ["Si", 0.25, 0.5, 0.1704], ["Si", 0.5, 0.25, 0.1704], ["Si", 0.75, 0.0, 0.1704], ["Si", 0.5, 0.75, 0.1704], ["Si", 0.75, 0.5, 0.1704], ["Si", 0.125, 0.125, 0.1278], ["Si", 0.375, 0.375, 0.1278], ["Si", 0.125, 0.625, 0.1278], ["Si", 0.375, 0.875, 0.1278], ["Si", 0.625, 0.125, 0.1278], ["Si", 0.875, 0.375, 0.1278], ["Si", 0.625, 0.625, 0.1278], ["Si", 0.875, 0.875, 0.1278], ["Si", 0.0109, 0.9957, 0.0864], ["Si", 0.2471, 0.2498, 0.0805], ["Si", 0.9962, 0.4945, 0.0851], ["Si", 0.2531, 0.7479, 0.0874], ["Si", 0.5062, 0.0041, 0.0835], ["Si", 0.7502, 0.2487, 0.082], ["Si", 0.4983, 0.4942, 0.084], ["Si", 0.7485, 0.7531, 0.088], ["Si", 0.1071, 0.372, 0.0368], ["Si", 0.3836, 0.1249, 0.0373], ["Si", 0.1449, 0.879, 0.0435], ["Si", 0.3632, 0.6164, 0.0441], ["Si", 0.6238, 0.3791, 0.0366], ["Si", 0.8822, 0.1096, 0.0439], ["Si", 0.6391, 0.8786, 0.0422], ["Si", 0.8648, 0.6236, 0.047], ["Si", 0.9863, 0.226, 0.9947], ["Si", 0.3096, 0.954, 0.9978], ["Si", 0.0044, 0.7479, 0.0133], ["Si", 0.1966, 0.5407, 0.0007], ["Si", 0.5098, 0.2465, 0.991], ["Si", 0.8109, 0.951, 0.9995], ["Si", 0.5026, 0.7444, 0.0111], ["Si", 0.7107, 0.5515, 0.9996], ["O", 0.9286, 0.0243, 0.6335], ["O", 0.6067, 0.149, 0.9692], ["Ta", 0.8514, 0.3951, 0.9228], ["O", 0.9451, 0.4887, 0.6898], ["Ta", 0.0199, 0.7476, 0.5699], ["Ta", 0.6318, 0.6241, 0.8299], ["O", 0.5248, 0.2488, 0.7591], ["O", 0.7992, 0.0112, 0.9524], ["O", 0.7588, 0.975, 0.7753], ["O", 0.7329, 0.829, 0.6005], ["Ta", 0.7173, 0.6477, 0.5852], ["Zr", 0.9823, 0.3018, 0.689], ["O", 0.4664, 0.0552, 0.6077], ["Ta", 0.8892, 0.2958, 0.8275], ["O", 0.0189, 0.1863, 0.821], ["O", 0.4155, 0.5839, 0.6995], ["Ta", 0.8649, 0.8538, 0.7443], ["O", 0.9422, 0.4302, 0.7932], ["O", 0.7773, 0.5205, 0.9542], ["Ta", 0.6503, 0.1262, 0.7677], ["O", 0.3826, 0.9891, 0.7699], ["O", 0.8603, 0.3726, 0.4321], ["Zr", 0.4265, 0.6431, 0.5174], ["O", 0.9561, 0.2374, 0.7467], ["O", 0.4451, 0.3149, 0.9499], ["O", 0.8341, 0.9172, 0.8526], ["O", 0.3074, 0.2802, 0.6061], ["O", 0.1158, 0.9287, 0.4748], ["O", 0.8379, 0.6355, 0.6422], ["Ta", 0.2595, 0.9012, 0.5018], ["Ta", 0.3651, 0.9196, 0.7192], ["O", 0.2252, 0.1757, 0.7739], ["O", 0.6379, 0.0741, 0.7102], ["O", 0.1649, 0.6116, 0.6916], ["O", 0.7526, 0.0398, 0.5407], ["O", 0.279, 0.0021, 0.9509], ["O", 0.0705, 0.5811, 0.6081], ["O", 0.6669, 0.3192, 0.9142], ["Ta", 0.4206, 0.6729, 0.6471], ["O", 0.6127, 0.7583, 0.8687], ["O", 0.9719, 0.786, 0.6974], ["O", 0.9637, 0.9972, 0.7262], ["Ta", 0.2521, 0.6073, 0.7435], ["O", 0.3495, 0.7444, 0.7542], ["Ta", 0.1846, 0.4378, 0.9021], ["O", 0.3434, 0.5582, 0.6143], ["O", 0.0702, 0.9658, 0.7994], ["O", 0.2857, 0.0592, 0.8587], ["O", 0.0751, 0.1564, 0.9619], ["O", 0.7492, 0.8423, 0.4664], ["O", 0.253, 0.0208, 0.5459], ["O", 0.4091, 0.8429, 0.9871], ["O", 0.7406, 0.7581, 0.7212], ["O", 0.3589, 0.979, 0.4614], ["O", 0.2012, 0.9035, 0.7094], ["O", 0.1137, 0.6157, 0.7793], ["Zr", 0.1751, 0.0917, 0.9129], ["Ta", 0.2528, 0.2084, 0.6558], ["O", 0.8685, 0.4405, 0.865], ["O", 0.6955, 0.0833, 0.6251], ["O", 0.71, 0.4808, 0.6012], ["Zr", 0.7554, 0.4658, 0.6614], ["O", 0.1038, 0.5008, 0.8536], ["Ta", 0.7514, 0.0189, 0.4821], ["O", 0.0604, 0.7985, 0.6274], ["O", 0.5639, 0.2911, 0.6675], ["O", 0.4912, 0.8134, 0.6954], ["O", 0.9163, 0.0142, 0.466], ["O", 0.0178, 0.4281, 0.9297], ["Ta", 0.3389, 0.9552, 0.5928], ["O", 0.2044, 0.5822, 0.4501], ["O", 0.1131, 0.1459, 0.6941], ["Zr", 0.5749, 0.6861, 0.736], ["O", 0.9337, 0.7681, 0.7874], ["O", 0.582, 0.0236, 0.4649], ["O", 0.4618, 0.2571, 0.8533], ["O", 0.0124, 0.482, 0.4754], ["Ta", 0.997, 0.8819, 0.846], ["O", 0.0585, 0.9644, 0.8911], ["Zr", 0.657, 0.9112, 0.8396], ["O", 0.2505, 0.3194, 0.4658], ["O", 0.7459, 0.1861, 0.4639], ["O", 0.6038, 0.7771, 0.7913], ["O", 0.398, 0.0685, 0.6845], ["O", 0.8235, 0.2953, 0.6639], ["O", 0.2426, 0.4971, 0.9548], ["O", 0.5907, 0.499, 0.8679], ["O", 0.4639, 0.5194, 0.4737], ["Ta", 0.4947, 0.3703, 0.8939], ["O", 0.633, 0.6388, 0.4406], ["O", 0.15, 0.7623, 0.5344], ["O", 0.8718, 0.6585, 0.556], ["O", 0.1204, 0.3337, 0.6452], ["O", 0.0167, 0.7171, 0.8606], ["O", 0.7974, 0.6141, 0.8208], ["Zr", 0.2057, 0.4371, 0.5933], ["O", 0.3532, 0.4689, 0.8847], ["Ta", 0.7213, 0.1399, 0.9237], ["Zr", 0.3687, 0.1325, 0.8145], ["O", 0.6342, 0.5046, 0.7068], ["O", 0.5795, 0.6658, 0.6306], ["O", 0.3344, 0.8193, 0.6324], ["O", 0.9467, 0.8987, 0.5625], ["O", 0.1182, 0.3827, 0.5435], ["O", 0.7522, 0.2368, 0.7979], ["O", 0.9094, 0.8407, 0.9879], ["O", 0.5577, 0.0559, 0.8101], ["O", 0.2867, 0.5331, 0.5348], ["Ta", 0.9846, 0.5848, 0.8193], ["O", 0.5526, 0.5505, 0.7808], ["O", 0.3381, 0.7514, 0.4719], ["O", 0.5992, 0.6481, 0.9863], ["O", 0.5953, 0.6513, 0.5443], ["O", 0.0952, 0.6493, 0.9885], ["O", 0.1961, 0.2726, 0.8949], ["Ta", 0.0075, 0.6413, 0.6622], ["O", 0.2123, 0.0354, 0.63], ["O", 0.3235, 0.4599, 0.7588], ["O", 0.6385, 0.0449, 0.8858], ["O", 0.8606, 0.267, 0.9661], ["O", 0.3853, 0.8288, 0.5491], ["O", 0.8534, 0.2204, 0.8849], ["Ta", 0.0692, 0.1149, 0.766], ["Zr", 0.0609, 0.9557, 0.6693], ["Ta", 0.1766, 0.4541, 0.4918], ["O", 0.3364, 0.3077, 0.6931], ["Ta", 0.807, 0.9783, 0.5933], ["O", 0.1198, 0.1354, 0.4392], ["Zr", 0.4737, 0.3978, 0.7244], ["Ta", 0.5632, 0.1258, 0.6589]]}, "definitions": "The barrier for holes is the channel's valence edge less the insulator's, and that for electrons is the insulator's conduction edge less the channel's. By our own rule, the glass's valence edge passes over one filled level for every 20 anions, which in oxides usually puts it 0.2 to 0.7 eV under the highest, and with nitrogen can put it further. Its conduction edge passes over up to as many empty levels that are spread over fewer than ten atoms.", "run_times": ["r²SCAN and HSE06 on the channel's crystal in our DFT code (8 atoms): 26 s on 16 vCPUs (Intel Xeon).", "melt, quench and vibrations of the glass with PET-MAD, 6 runs (97 atoms): 1,960 to 2,048 s each on 4 vCPUs (AMD EPYC).", "r²SCAN relaxation of the glass in our DFT code, 6 runs (97 atoms): 258 to 1,275 s each on 16 vCPUs (AMD EPYC, Intel Xeon).", "levels of the glass in our DFT code, once with HSE06 and twice with dielectric-dependent PBE0, 6 runs (97 atoms): 197 to 772 s each on 16 vCPUs (AMD EPYC, Intel Xeon).", "melt and quench of the insulator on the channel with PET-MAD, 10 runs (218 atoms): 701 to 1,344 s each on 16 vCPUs (AMD EPYC, Intel Xeon).", "r²SCAN relaxation of the stack in our DFT code, 10 runs (218 atoms): 162 to 527 s each on 16 vCPUs (AMD EPYC, Intel Xeon)."]}